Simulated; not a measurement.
{"formula": "Rh4Zn2SnGe", "space_group": "P4/mmm", "property": "orbital make-up of the electronic states", "method": {"name": "r²SCAN, with Löwdin's projections of the states", "program": "our DFT code", "known_error": "In our tests on 61 crystals, our DFT code and VASP agreed within 0.05 eV on a centre and 1 point on a share nine times in ten, but another choice of orbitals often changes a share by 10 to 60% of itself, and typically moves a centre by 0.1 eV, or by 0.3 for an early metal's d and 0.7 for a metal's p."}, "notes": ["Our DFT code projects the states on free atoms' orbitals, made orthogonal by Löwdin's method, and our own script averages over energy, so counts and shares are approximate.", "A shell's centre is the mean energy of the middle 80% of its filled states, over all its element's atoms, and its marks are the means around their 10% and 90% points. Its count includes its share of the bonds, so a formally empty shell has one too.", "In our tests against measurement (in arXiv:1505.05245 and arXiv:2007.11150), r²SCAN put the d states of Zn and Cd 1.6 to 3.2 eV too high.", "Energies are from the Fermi level, and states are counted down to −12 eV, or −17 for Zn 3d, Sn 5s, Sn 5p, Ge 4s and Ge 4p. A shell may have gaps between its marks, so its centre is a mean and needn't be a level. Weight in a distant band can pull a mark far out, and the centre too.", "Densities of states are of both spins, and are converged to about 5%, except beside narrow peaks and in dips. Those at the Fermi level are averaged over about 0.1 eV, so beside a steep edge they take in its tail.", "The rest of the states lies in shells that aren't named, such as most elements' outer s, or in no orbital, as between the atoms. Most metals' empty p shells aren't projected on, so their neighbours' counts and shares take in part of that weight.", "These states are calculated without spin–orbit coupling, which would split Sn 5p."], "values": {"filled_shells": {"Rh 4d": {"electrons_per_atom": 8.6, "centre_eV": -2.81, "lower_mark_eV": -5.5, "upper_mark_eV": -1.2}, "Zn 3d": {"electrons_per_atom": 10.0, "centre_eV": -7.67, "lower_mark_eV": -7.9, "upper_mark_eV": -6.9}, "Sn 5s": {"electrons_per_atom": 1.3, "centre_eV": -8.99, "lower_mark_eV": -10.2, "upper_mark_eV": -4.5}, "Sn 5p": {"electrons_per_atom": 2.9, "centre_eV": -4.62, "lower_mark_eV": -7.4, "upper_mark_eV": -1.6}, "Ge 4s": {"electrons_per_atom": 1.4, "centre_eV": -10.08, "lower_mark_eV": -11.2, "upper_mark_eV": -5.1}, "Ge 4p": {"electrons_per_atom": 2.9, "centre_eV": -4.82, "lower_mark_eV": -7.4, "upper_mark_eV": -1.9}}, "states_at_the_fermi_level_per_eV_per_atom": 0.3, "mean_states_per_eV_per_atom_in_ranges_from_the_fermi_level": {"−1.5 to 0 eV": 0.56, "−0.3 to 0 eV": 0.37, "0 to 0.3 eV": 0.27, "0 to 1.5 eV": 0.41}, "shares_at_the_fermi_level_percent": {"Rh 4d": 64, "Sn 5p": 10, "Ge 4p": 8, "Ge 4s": 2, "Sn 5s": 1, "Zn 3d": 1, "the rest": 14}, "states_at_the_fermi_level_per_eV_per_atom_of_its_element": {"Rh 4d": 0.38, "Zn 3d": 0.009, "Sn 5s": 0.033, "Sn 5p": 0.23, "Ge 4s": 0.056, "Ge 4p": 0.18}}, "structure": {"cell": {"a": 4.189, "c": 6.471}, "sites": [["Rh", "4i", 0, 0.5, 0.2343], ["Zn", "1a", 0, 0, 0], ["Zn", "1d", 0.5, 0.5, 0.5], ["Sn", "1b", 0, 0, 0.5], ["Ge", "1c", 0.5, 0.5, 0]], "relaxed_in": "r²SCAN", "starting_structure": "a calculated one from the Open Quantum Materials Database"}, "ground_state": {"method": "r²SCAN", "program": "our DFT code", "energy_above_hull_meV_per_atom": 37, "magnetic_order": "none"}, "notes_on_the_results": {"notes": ["Within 1.5 eV of the Fermi level the density of states, per eV and atom and averaged over about 0.1 eV, is highest (1.54) at the lower end of that range. Within 1.5 eV of the Fermi level it is lowest (0.27) at +0.10 eV."]}, "run_times": {"this_property": ["Our DFT code, r²SCAN single point with density of states (8 atoms, 486 k-points, 2,560-point k-mesh for the density of states): 16 s on 16 vCPUs (AMD EPYC)."]}}